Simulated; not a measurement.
{"molecule": "Mo(C6H6)(CO)3", "what": "The cross section and rate for the ionisation of (benzene)tricarbonylmolybdenum by electrons, with its polarisability, in the gas", "formula": "C9H6MoO3", "ligands": {"C6H6": "benzene", "CO": "carbonyl"}, "about": "Each species is calculated as one molecule in vacuum, in its lowest form found. Molecules are chosen to fill series, and some have never been made.", "series": ["The ions of M(C6H6)(CO)3, in the gas", "The ions of Mo(CO)3L (L neutral), in the gas", "The ions of Mo(C6H6)(CO)ₙ, in the gas"], "method": {"structure": "The lowest form found of the neutral, a singlet, from starts that the learned potential OrbMol-v2 proposed. It was relaxed in ωB97X-D3(BJ), in PySCF.", "cross_section": "The binary-encounter-Bethe (BEB) model of Kim and Rudd (Phys. Rev. A 50, 3954), a formula with no fitted constant, on the binding and kinetic energies of Hartree–Fock orbitals from PySCF 2.15.1. Those are in def2-TZVP. The level with the largest share (100%) of the orbital that ωB97X-D3(BJ)'s ion lacks is moved to ωB97M-V's vertical ionisation energy, as is any that lies above that, and the others keep Hartree–Fock's energies, which are often too deep. The rates depend strongly on those levels, so they're rougher than the peak. It's the total over all the ions that a collision gives, but leaves out excitation followed by autoionisation. Orbitals of like energies are listed together. Atoms beyond Ne have that basis uncontracted, and SBKJC core potentials, after Huo and Kim (Chem. Phys. Lett. 319, 576). Ionisation from those cores is left out.", "on_G₀W₀'s_levels": "The same sum, on ωB97X-D3(BJ)'s orbitals in that basis, with their binding energies from PySCF's G₀W₀ (density-fitted, by analytic continuation), and with no level moved. Each estimates a band of the photoelectron spectrum, without spin–orbit coupling, though beyond about 20 eV a real band often breaks up into satellites. Levels that DFT puts deeper than 40 eV only keep DFT's energies, and are marked so. A level's make-up is Löwdin's, in the free atoms' orbitals.", "dipole_and_polarisability": "ωB97M-V without its VV10 term, in PySCF, with all electrons in x2c-TZVPPall and diffuse functions. The polarisability is the electronic part alone, from the dipole in small static fields."}, "checks_against_measurements": ["On 1 measured peak cross section of a transition metal's compound, BEB on Hartree–Fock's levels is off by 0.30 Å² (2.0%), but that is too few to judge. BEB on G₀W₀'s levels is off by 9.7%.", "The rates, and the cross sections away from the peak, aren't checked.", "On 23 measured first photoelectron bands of transition metals' compounds (mostly closed shells), G₀W₀ is off by a mean of 0.25 eV (2.6%) and at most 0.7 eV, which passes the limit of 5% that was set beforehand. Their deeper levels aren't checked.", "On 16 measured polarisabilities (of hydrides, halides, three metallocenes and OsO4), ωB97M-V is off by a mean of 0.31 Å³ (3.6%), which passes the limit of 6% that was set beforehand, as do its trends. It had no case like this one, so this counts as unchecked."], "vertical_ionisation_energy_eV": {"ωB97M-V": 7.35, "PBE0-D3(BJ)": 7.57, "r²SCAN-D4": 7.65, "B2GP-PLYP-D3(BJ)": 7.74}, "Hartree–Fock_orbitals_[binding_eV,kinetic_eV,electrons]": [[7.7, 41.5, 4, "moved to the ionisation energy"], [8.2, 46.0, 2], [11.6, 30.4, 4], [14.5, 33.4, 2], [14.7, 37.2, 4], [15.8, 51.5, 4], [16.3, 52.5, 6], [16.6, 49.5, 6], [17.5, 32.9, 4], [17.5, 44.8, 2], [17.9, 39.2, 2], [18.7, 34.6, 2], [20.6, 25.9, 2], [20.8, 69.2, 4], [21.2, 63.4, 2], [23.7, 38.7, 4], [29.0, 41.9, 4], [32.6, 39.3, 2], [39.8, 77.0, 6], [49.6, 48.9, 6], [80.6, 32.6, 2], [307.7, 436.0, 18], [560.9, 794.4, 6]], "BEB_cross_section_Å²": {"8 eV": 0.296, "10 eV": 1.54, "12 eV": 2.77, "15 eV": 4.77, "20 eV": 9.11, "30 eV": 16.7, "50 eV": 23.5, "70 eV": 25.4, "100 eV": 25.2, "200 eV": 20.6, "500 eV": 12.4, "1000 eV": 7.6}, "its_peak": {"eV": 80, "Å²": 25.5}, "BEB_rate_coefficient_for_Maxwellian_electrons_m³_per_s": {"kT = 2 eV": {"value": 1.6e-15, "with_the_methods'_highest_and_lowest_ionisation_energies": [1.3e-15, 1.6e-15]}, "kT = 3 eV": {"value": 8.4e-15, "with_the_methods'_highest_and_lowest_ionisation_energies": [7.3e-15, 8.4e-15]}, "kT = 5 eV": {"value": 4e-14, "with_the_methods'_highest_and_lowest_ionisation_energies": [3.7e-14, 4e-14]}, "kT = 10 eV": {"value": 1.8e-13, "with_the_methods'_highest_and_lowest_ionisation_energies": [1.7e-13, 1.8e-13]}}, "on_G₀W₀'s_levels": {"G₀W₀_levels_[binding_eV,kinetic_eV,electrons,make-up]": [[7.4, 45.5, 6, "60% Mo 4d, 21% C 2p"], [11.0, 32.6, 4, "86% C 2p"], [13.2, 38.5, 6, "68% C 2p"], [13.7, 52.0, 4, "26% O 2p, 25% C 2p"], [14.5, 54.0, 6, "66% O 2p, 29% C 2p"], [14.8, 49.5, 6, "59% O 2p, 35% C 2p"], [15.0, 44.2, 2, "46% C 2p, 29% O 2p"], [15.7, 34.0, 4, "64% C 2p, 22% H 1s"], [15.8, 39.5, 2, "94% C 2p"], [16.8, 35.6, 2, "41% H 1s, 35% C 2p"], [17.7, 68.9, 4, "51% O 2p, 20% O 2s"], [18.0, 60.5, 2, "38% O 2p, 25% C 2s"], [18.5, 26.7, 2, "58% C 2p, 26% H 1s"], [20.6, 39.5, 4, "49% C 2p, 32% C 2s"], [24.7, 42.8, 4, "59% C 2s, 26% C 2p"], [27.4, 39.8, 2, "67% C 2s"], [33.4, 78.2, 6, "57% O 2s"], [44.3, 49.1, 6, "95% Mo 4p", "DFT's"], [71.2, 32.9, 2, "93% Mo 4s", "DFT's"], [281.5, 435.4, 18, "99% C 1s", "DFT's"], [524.3, 793.7, 6, "100% O 1s", "DFT's"]], "BEB_cross_section_Å²": {"8 eV": 0.412, "10 eV": 1.74, "12 eV": 3.11, "15 eV": 5.65, "20 eV": 11.6, "30 eV": 20.4, "50 eV": 27.9, "70 eV": 29.7, "100 eV": 29.2, "200 eV": 23.6, "500 eV": 14.1, "1000 eV": 8.6}, "its_peak": {"eV": 77, "Å²": 29.8}, "BEB_rate_coefficient_for_Maxwellian_electrons_m³_per_s": {"kT = 2 eV": 1.9e-15, "kT = 3 eV": 1e-14, "kT = 5 eV": 4.9e-14, "kT = 10 eV": 2.2e-13}, "agreement": "Its first level, at 7.34 eV, is within 1% of ωB97M-V's vertical ionisation energy without its spin–orbit shift. Its peak is 17% above that on Hartree–Fock's levels, and its rate at kT = 3 eV is 19% above theirs."}, "in_ωB97M-V": {"dipole_moment_D": 5.55, "mean_polarisability_Å³": 22.5}, "atoms_in_ωB97X-D3(BJ)_Å": "Mo 0.000 0.000 0.000; C -0.895 -2.094 0.457; C -0.443 -1.529 1.691; C 0.896 -1.117 1.829; C 1.806 -1.263 0.734; C 1.361 -1.819 -0.481; C 0.000 -2.238 -0.621; H -1.937 -2.396 0.345; H -1.142 -1.400 2.519; H 1.237 -0.669 2.763; H 2.838 -0.925 0.835; H 2.049 -1.914 -1.323; H -0.348 -2.651 -1.568; C -0.004 0.619 -1.885; O 0.005 0.942 -2.989; C 0.878 1.711 0.491; O 1.412 2.683 0.796; C -1.751 0.904 0.232; O -2.779 1.397 0.384", "run_times": ["ωB97X-D3(BJ) relaxations of a neutral species, with its vibrations, and its single points in four functionals and with spin–orbit coupling, and its ions at that structure, its Hartree–Fock orbitals and its dipole in small fields, in PySCF (19 atoms): 1,659 s on 16 vCPUs (Intel Xeon).", "ωB97X-D3(BJ) single points of a neutral and its cation, with the neutral's Hartree–Fock orbitals and G0W0 levels, in PySCF (19 atoms): 415 s on 16 vCPUs (AMD EPYC)."]}